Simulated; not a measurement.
{"formula": "SrMgIn6", "space_group": "P4/mmm", "property": "orbital make-up of the electronic states", "method": {"name": "r²SCAN, with Löwdin's projections of the states", "program": "our DFT code", "known_error": "In our tests on 61 crystals, our DFT code and VASP agreed within 0.05 eV on a centre and 1 point on a share nine times in ten, but another choice of orbitals often changes a share by 10 to 60% of itself, and typically moves a centre by 0.1 eV, or by 0.3 for an early metal's d and 0.7 for a metal's p."}, "notes": ["Our DFT code projects the states on free atoms' orbitals, made orthogonal by Löwdin's method, and our own script averages over energy, so counts and shares are approximate.", "A shell's centre is the mean energy of the middle 80% of its filled states, over all its element's atoms, and its marks are the means around their 10% and 90% points. Its count includes its share of the bonds, so a formally empty shell has one too.", "Energies are from the Fermi level, and states are counted down to −17 eV. A shell may have gaps between its marks, so its centre is a mean and needn't be a level. Weight in a distant band can pull a mark far out, and the centre too.", "Densities of states are of both spins, and are converged to about 5%, except beside narrow peaks and in dips. Those at the Fermi level are averaged over about 0.1 eV, so beside a steep edge they take in its tail.", "The rest of the states lies in shells that aren't named, such as most elements' outer s, or in no orbital, as between the atoms. Most metals' empty p shells aren't projected on, so their neighbours' counts and shares take in part of that weight.", "The empty d shell of Sr is projected on for the shares, and not for the counts.", "The d shell of Sr is wide enough to take in part of the neighbours' states, so its weight at the Fermi level can be too high.", "These states are calculated without spin–orbit coupling, which would split In 5p."], "values": {"filled_shells": {"In 5s": {"electrons_per_atom": 1.2, "centre_eV": -5.34, "lower_mark_eV": -8.3, "upper_mark_eV": -1.5}, "In 5p": {"electrons_per_atom": 2.2, "centre_eV": -2.76, "lower_mark_eV": -6.8, "upper_mark_eV": -0.5}}, "states_at_the_fermi_level_per_eV_per_atom": 0.34, "mean_states_per_eV_per_atom_in_ranges_from_the_fermi_level": {"−1.5 to 0 eV": 0.46, "−0.3 to 0 eV": 0.37, "0 to 0.3 eV": 0.38, "0 to 1.5 eV": 0.38}, "shares_at_the_fermi_level_percent": {"In 5p": 62, "In 5s": 21, "Sr 4d": 11, "the rest": 5}, "states_at_the_fermi_level_per_eV_per_atom_of_its_element": {"Sr 4d": 0.31, "In 5s": 0.097, "In 5p": 0.28}}, "structure": {"cell": {"a": 4.645, "c": 10.501}, "sites": [["Sr", "1a", 0, 0, 0], ["Mg", "1b", 0, 0, 0.5], ["In", "2h", 0.5, 0.5, 0.1356], ["In", "4i", 0, 0.5, 0.3144]], "relaxed_in": "r²SCAN", "starting_structure": "a calculated one from the Alexandria database"}, "ground_state": {"method": "r²SCAN", "program": "our DFT code", "energy_above_hull_meV_per_atom": 59, "magnetic_order": "none"}, "notes_on_the_results": {"notes": ["Within 1.5 eV of the Fermi level the density of states, per eV and atom and averaged over about 0.1 eV, is highest (0.56) at −0.55 eV. Within 1.5 eV of the Fermi level it is lowest (0.30) at +1.00 eV."]}, "run_times": {"this_property": ["Our DFT code, r²SCAN single point with density of states, 2 runs (8 atoms, 256 k-points, 1,372-point k-mesh for the density of states): 15 to 26 s each on 16 vCPUs (Intel Xeon).", "Of these, the runs added for the analysis of the shells (methods run: r²SCAN) used 4.0 vCPU-minutes.", "Of these, the runs added for the analysis of the Fermi level (methods run: r²SCAN) used 6.9 vCPU-minutes.", "A calculation may also rest on runs that weren't added for it."]}}